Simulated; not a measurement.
{"formula": "Mg(H2PO4)2·2H2O", "space_group": "P2_1/c", "property": "orbital make-up of the electronic states", "method": {"name": "r²SCAN+rVV10, with Löwdin's projections of the states", "program": "our DFT code", "known_error": "In our tests on 61 crystals, our DFT code and VASP agreed within 0.05 eV on a centre and 1 point on a share nine times in ten, but another choice of orbitals often changes a share by 10 to 60% of itself, and typically moves a centre by 0.1 eV, or by 0.3 for an early metal's d and 0.7 for a metal's p."}, "notes": ["Our DFT code projects the states on free atoms' orbitals, made orthogonal by Löwdin's method, and our own script averages over energy, so counts and shares are approximate.", "A shell's centre is the mean energy of the middle 80% of its filled states, over all its element's atoms, and its marks are the means around their 10% and 90% points. Its count includes its share of the bonds, so a formally empty shell has one too.", "What a shell has below the lowest energy that is counted, as in the 2s bands of N, O and F, is left out, so its count can be short.", "Energies are from the valence-band top, and states are counted down to −12 eV. A shell may have gaps between its marks, so its centre is a mean and needn't be a level. Weight in a distant band can pull a mark far out, and the centre too.", "The shares of the highest filled and the lowest empty state are means over any states that are degenerate with them. Those within 0.3 eV can differ, since a flatter band nearby can outweigh that state.", "The remaining notes are on the crystal's structure and ground state.", "The gap in r²SCAN+rVV10 is typically 20 to 30% too narrow, by our tests."], "caution": "Some of these results are doubtful; see the notes after them.", "values": {"filled_shells": {"H 1s": {"electrons_per_atom": 0.4, "centre_eV": -6.85, "lower_mark_eV": -8.7, "upper_mark_eV": -4.0}, "P 3p": {"electrons_per_atom": 1.1, "centre_eV": -5.11, "lower_mark_eV": -7.6, "upper_mark_eV": -2.2}, "O 2p": {"electrons_per_atom": 5.1, "centre_eV": -2.98, "lower_mark_eV": -7.2, "upper_mark_eV": -0.5}}, "shares_within_0.3_eV_of_the_valence_band_top_percent": {"O 2p": 99, "the rest": 1}, "shares_within_0.3_eV_of_the_conduction_band_bottom_percent": {"H 1s": 36, "O 2p": 3, "the rest": 61}, "shares_of_the_highest_filled_state_percent": {"O 2p": 99, "the rest": 1}, "shares_of_the_lowest_empty_state_percent": {"H 1s": 36, "O 2p": 2, "the rest": 62}}, "structure": {"cell": {"a": 5.225, "b": 9.89, "c": 8.53, "beta": 123.78}, "sites": [["Mg", "2a", 0, 0, 0], ["H", "4e", 0.1164, 0.2182, 0.5046], ["H", "4e", 0.4021, 0.5759, 0.3361], ["H", "4e", 0.4153, 0.0465, 0.7287], ["H", "4e", 0.4659, 0.6125, 0.1055], ["P", "4e", 0.1019, 0.714, 0.8425], ["O", "4e", 0.0069, 0.163, 0.8519], ["O", "4e", 0.1288, 0.1614, 0.6063], ["O", "4e", 0.1246, 0.6336, 0.3622], ["O", "4e", 0.4229, 0.6471, 0.9834], ["O", "4e", 0.4681, 0.0355, 0.2036]], "relaxed_in": "r²SCAN+rVV10", "starting_structure": "a calculated one from the Materials Project"}, "ground_state": {"method": "r²SCAN+rVV10", "program": "our DFT code", "energy_above_hull_meV_per_atom": 0, "magnetic_order": "none"}, "notes_on_the_results": {"notes": ["The rest of the states lies in shells that aren't named, such as most elements' outer s, or in no orbital, as between the atoms. At the conduction-band bottom it is so large that the named shells are a poor description. Most metals' empty p shells aren't projected on, so their neighbours' counts and shares take in part of that weight."]}, "run_times": {"this_property": ["Our DFT code, r²SCAN+rVV10 single point with density of states (42 atoms, 60 k-points, 528-point k-mesh for the density of states): 57 s on 16 vCPUs (AMD EPYC)."]}}